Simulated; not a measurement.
{"formula": "YNi2Al3", "space_group": "P6/mmm", "property": "dilute substitutional solute", "of": {"solute": "Fe"}, "method": {"name": "r²SCAN supercell, relaxed in a fixed cell and corrected for its strain", "program": "dft", "known_error": "In pure non-magnetic metals, plain r²SCAN missed 22 measured heats of solution by 0.13 eV on average and up to 0.5, 32 changes of volume by 0.6 Å³ and up to 3.8, with transition metals' the worst, and 18 bindings with a vacancy by 0.07 eV and up to 0.2, and all three heats at saturation were 0.3 to 0.7 eV too high; no compound was checked."}, "notes": ["One atom of Fe took the place of one of Al or Ni or Y in a supercell of 54 atoms that repeats every 9.8 Å, and the atoms were relaxed in the fixed cell. Each of five unlike sites was calculated.", "An element's sites are numbered in the order in which the structure lists them."], "caution": "Some of these results are doubtful; see the notes after them.", "structure": {"cell": {"a": 8.975, "c": 4.047}, "sites": [["Y", "1a", 0, 0, 0], ["Y", "2d", "1/3", "2/3", 0.5], ["Ni", "6l", 0.1809, 0.3618, 0], ["Al", "3f", 0.5, 0, 0], ["Al", "6k", 0.2971, 0, 0.5]], "relaxed_in": "r²SCAN", "starting_structure": "a calculated one from the Materials Project"}, "values": {"replaces": "Al", "site": ["Al", "6k", 0.2971, 0, 0.5], "heat_of_solution_from_its_element_eV": 0.28, "chemical_potential_of_the_replaced_atom_for_that_heat_from_its_element_eV": -0.92, "heat_of_solution_at_saturation_eV": 0.28, "change_of_volume_Å3_per_solute_atom": -1.8, "solute_moment_μB": 2.9}, "ground_state": {"method": "r²SCAN", "program": "dft", "energy_above_hull_meV_per_atom": 0, "magnetic_order": "none"}, "notes_on_the_results": {"notes": ["Its heat of solution on Al2 is 0.28 eV, counted from ferromagnetic bcc Fe (space group Im-3m). That is for the growth of the host that favours the solute most, with a chemical potential, counted from the element at 0 K, of −0.92 eV for Al, in equilibrium with solid YNiAl₂ from the Materials Project and solid YNi₃Al₂ (structure by analogy). The heat would be 0.30 eV on Al1, 0.43 eV on Ni, 1.48 eV on Y1 and 2.66 eV on Y2, in the growth that favours each. So those differences needn't be site preferences. The Fe prefers the site of Al2 to that of Ni by 0.65 eV where the host is grown poorest in Al, the site of Ni to that of Al2 by 0.35 eV where it is poorest in Ni, and the site of Ni to that of Al2 by 0.16 eV where it is poorest in Y. None of the compounds of Fe that were calculated would form first in that growth, so the heat at saturation is the same. The higher the heat at saturation, the less dissolves. r²SCAN puts the magnetic metal Fe too low in energy beside many of its compounds, so a heat that is counted from it may be some tenths of an eV too high, above all where the solute loses its moment.", "With the Fe on Al2, relaxing moves the nearest atoms: 4 Ni by under 0.01 Å; 4 Al by 0.04 Å inwards. The Fe ends 0.07 Å off the site, and as nearest neighbours has 4 Ni at 2.47 Å and 4 Al at 2.58 to 2.73 Å. By the cell's stress and the host's bulk modulus, each atom of Fe would shrink the crystal by 1.8 Å³, or 12% of a mean atom's volume. The Fe has a moment of 2.90 μB. A real solute's may fluctuate or be screened, which this calculation can't show, and its size and heat depend on it. The cell has a net moment of 3.00 μB, along the solute's. The host's largest moments, up to 0.19 μB, are on 4 Ni at 2.5 Å from the solute's site.", "On Al1 the Fe would change the volume by −2.2 Å³, has a moment of 2.92 μB, and has 4 Ni at 2.47 Å and 4 Al at 2.66 Å. On Ni it would change the volume by +2.9 Å³, has a moment of 2.17 μB, and has 6 Al at 2.49 to 2.53 Å, 2 Ni at 2.79 Å and 1 Y at 2.84 Å. On Y1 it would change the volume by −9.9 Å³, has a moment of 3.34 μB, and has 6 Ni at 2.65 Å and 12 Al at 3.34 Å. On Y2 it would change the volume by −6.7 Å³, ends 0.79 Å off the site, has a moment of 3.25 μB, and has 3 Ni at 2.60 Å and 3 Al at 2.91 Å.", "No site between the atoms was calculated. Each cell was relaxed again after the Fe had been pushed 0.3 Å off its place, so that no symmetry could hold it. That lowered the cell's energy by 0.19 eV for the lone Fe on Y2, and the results above are for that form. A lower form may still have been missed. Zero-point motion and the entropy of vibrations are left out."]}, "run_times": {"this_property": ["Choice of a supercell: 3 s on 16 vCPUs (AMD EPYC).", "r²SCAN single point, 15 runs: from 32 s (54 atoms, 3×3×3 k-mesh, spin-polarised) to 11 min (54 atoms, 176 k-points, spin-polarised) on 16 vCPUs, summing to 49 min.", "r²SCAN relaxation in a fixed cell, 21 runs (54 atoms, 3×3×3 k-mesh): from 17 s (4 steps) to 4.4 min (spin-polarised, 5 steps) on 16 vCPUs, summing to 34 min.", "Together these used 22 vCPU-hours.", "Its runs, timed or not, include those on the perfect crystal, but not any shared ones behind its elements' energies and its competing phases."]}}